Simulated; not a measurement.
{"formula": "Y2Pt6Sn", "space_group": "C2/m", "property": "Mössbauer parameters", "of": {"nucleus": "119Sn"}, "method": {"name": "r²SCAN", "program": "dft", "known_error": "In our tests its isomer shifts missed 27 measured ones by 0.12 mm/s on average, and its splittings were typically a quarter off, and too large for tin(II)."}, "notes": ["The parameters are for atoms at rest. Velocities are for the γ ray of 23.87 keV. The splitting has the sign of eQVzz, for the excited level's tabulated quadrupole moment Q of −132 mb (Stone, IAEA, INDC(NDS)-0833, 2021).", "The isomer shift is against CaSnO₃ or SnO₂, from the density at the nucleus by a straight line that is fitted to the measured shifts of 27 sites. How well it ranks similar crystals hasn't been tested.", "Spin–orbit coupling is left out, which can move the gradients at and beside Pt and Sn. In our tests it moved some heavy elements' by next to nothing, and Bi's in Bi₂Se₃ by over half."], "values": {"sites": {"Sn": {"isomer_shift_mm_per_s": 1.26, "quadrupole_splitting_mm_per_s": 1.15, "Vzz_1e21_V_per_m2": -13.9, "asymmetry": 0.11, "Vzz_axis": "along c"}}}, "structure": {"cell": {"a": 9.7, "b": 5.649, "c": 6.394, "beta": 103.43}, "sites": [["Y", "4i", 0.356, 0, 0.1489], ["Pt", "4i", 0.1245, 0, 0.685], ["Pt", "8j", 0.1349, 0.2615, 0.3196], ["Sn", "2a", 0, 0, 0]], "relaxed_in": "r²SCAN", "starting_structure": "a guess, made by putting other elements into a known structure and scaling its cell"}, "ground_state": {"method": "r²SCAN", "program": "dft", "energy_above_hull_meV_per_atom": 53, "magnetic_order": "none"}, "notes_on_the_results": {"notes": ["By Löwdin's projections, Sn's valence shell holds 1.28 s and 2.88 p electrons, of which the p orbital along the axis of Vzz holds 1.03 electrons, and the two across it 0.92 each on average. These counts move charge from anions to cations, so they compare only between sites with like neighbours, and to about 0.03 electron. In our tests an imbalance of under 0.2 electron followed the gradient poorly. In a few test crystals an s electron was worth about +3.6 mm/s of shift, and a p electron −0.4."]}, "run_times": {"this_property": ["r²SCAN single point with electric field gradients, 2 runs (9 atoms): 22 s (1,200 k-points) and 36 s (2,475 k-points) on 16 vCPUs (AMD EPYC).", "r²SCAN single point (9 atoms, 540 k-points): 14 s on 16 vCPUs (AMD EPYC).", "Together these used 19 vCPU-minutes."]}}